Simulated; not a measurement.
{"formula": "VP2S6", "space_group": "P1", "property": "effective masses", "method": {"name": "r²SCAN+rVV10 without spin–orbit coupling or phonons, as the bare bands' conductivity masses, averaged over each edge's carriers at 300 K", "program": "The DFT code and BoltzTraP2 26.3.1", "known_error": "We have no test on magnets, whose masses depend strongly on the functional."}, "notes": ["A carrier's mass is the harmonic mean over directions.", "The distance to the next band is the least at one k-point, among the states within 0.1 eV of the edge.", "A density-of-states mass is that of one band with both spins which would hold as many carriers.", "The moments are held in their order, which a real crystal may have lost at 300 K. Another order, even of nearly the same energy, can halve or double a heavy mass.", "Coordinates of k are in the reciprocal axes of the conventional cell.", "The remaining notes are on the crystal's structure and ground state.", "Without a U, the gap in r²SCAN+rVV10 of a compound with moments on an open d shell can be several times too narrow.", "r²SCAN+rVV10 can choose the wrong magnetic order, or give one to a crystal that really has none."], "caution": "Some of these results are doubtful; see the notes after them.", "structure": {"cell": {"a": 5.891, "b": 5.93, "c": 7.114, "alpha": 66.01, "beta": 66.42, "gamma": 60.23}, "sites": [["V", "1a", 0, 0, 0], ["P", "1a", 0.6257, 0.5886, 0.1708], ["P", "1a", 0.7286, 0.7024, 0.8281], ["S", "1a", 0.0743, 0.3784, 0.7511], ["S", "1a", 0.2483, 0.8756, 0.2486], ["S", "1a", 0.4088, 0.7568, 0.7513], ["S", "1a", 0.6279, 0.2146, 0.2486], ["S", "1a", 0.7944, 0.0403, 0.7505], ["S", "1a", 0.9165, 0.5908, 0.2485]], "relaxed_in": "r²SCAN+rVV10", "starting_structure": "a calculated one from the Alexandria database"}, "values": {"electron_mass_mₑ": 2.0, "electron_masses_by_direction_mₑ": {"at 15° from [1−11]": 1.5, "at 17° from b": 1.9, "at 25° from the normal to the bc plane": 3.4}, "electron_mass_within_layers_mₑ": 2.1, "electron_density_of_states_mass_mₑ": 2.1, "effective_density_of_conduction_states_at_300_K_per_cm3": 7.5e+19, "conduction_bottom_at": "near k = (0.55, 0.24, 0.26)", "distance_to_the_next_conduction_band_of_its_spin_eV": 0.16, "distance_to_the_conduction_bottom_of_the_other_spin_eV": 0.84, "hole_mass_mₑ": 2.6, "hole_masses_by_direction_mₑ": {"at 18° from a": 1.5, "at 11° from [1−1−1]": 2.6, "at 27° from the normal to the ac plane": 7.4}, "hole_mass_within_layers_mₑ": 2.4, "hole_density_of_states_mass_mₑ": 2.6, "effective_density_of_valence_states_at_300_K_per_cm3": 1.1e+20, "valence_top_at": "near k = (0.58, 0.43, 0.03)", "distance_to_the_next_valence_band_of_its_spin_eV": 0.12, "distance_to_the_valence_top_of_the_other_spin_eV": 0.21}, "ground_state": {"method": "r²SCAN+rVV10", "program": "dft", "energy_above_hull_meV_per_atom": 35, "magnetic_order": "ferromagnetic", "kind_of_order_is_decided_in_this_method": false}, "notes_on_the_results": {"notes": ["The gap of these bands, 0.38 eV, is well under HSE06's, 1.24, but HSE06 can overstate the gaps of such compounds, so either may be the nearer.", "The real crystal may be a metal, without these band edges.", "The remaining notes are on the crystal's structure and ground state.", "The crystal's relaxation began in space group R3 with 9 atoms in the primitive cell, and didn't keep that symmetry."]}, "run_times": {"this_property": ["r²SCAN+rVV10 single point with band energies, 6 runs (9 atoms, 240 k-points, spin-polarised): from 20 s (bands at 2 k-points) to 42 s (bands at 148 k-points) on 16 vCPUs (AMD EPYC), summing to 3.2 min.", "BoltzTraP2, band interpolation and Boltzmann transport (9 atoms, 5 bands, 674 irreducible k-points): 11 s on 4 vCPUs (Intel Xeon).", "Together these used 52 vCPU-minutes."]}}